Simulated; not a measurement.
{"formula": "VP3O9", "space_group": "Cc", "property": "surface energy and band edges", "of": {"face": "(1 1 0)", "terminations": ["O, with 2 O at 0.30 Å, P at 0.50 Å and V at 0.70 Å beneath it as cut", "O, with O at 0.46 Å and P at 0.68 Å beneath it as cut"]}, "method": {"name": "r²SCAN+U (U = 1 eV on V) on a slab", "program": "dft"}, "notes": ["The cut parts a slightly buckled plane of atoms, and a face that ends in the whole plane can have very different values.", "The cut breaks 5.1 V–O (1.99 to 2.01 Å) and 3.4 P–O (1.58 to 1.59 Å) bonds per nm², for the two new faces together.", "The slab's two sides differ, so its energy and stress are their means, and any pair of numbers is in the order of the terminations.", "In the slab's middle, the orbitals that have a U started from the crystal's own filling. Near its faces they went on from a thinner slab's, which had started from that too. The free atoms were slightly shaken. The outer ions' other fillings weren't searched, and one may lie lower.", "The slab is bare and stoichiometric. A learned potential (PET-OMat) chose its cut and starting positions, from which r²SCAN+U relaxed it, with its middle held.", "The remaining notes are on the crystal's structure and ground state.", "A crystal with this formula and space group has been made, but this one began from another, predicted structure, and needn't have the same arrangement of atoms.", "In our tests on oxides, the gap in r²SCAN with a U missed measured ones by 0.5 eV on average, and was about as often too wide as too narrow.", "r²SCAN+U can choose the wrong magnetic order, or give one to a crystal that really has none."], "caution": "Some of these results are doubtful; see the notes after them.", "structure": {"cell": {"a": 13.231, "b": 6.462, "c": 9.469, "beta": 126.93}, "sites": [["V", "4a", 0, 0.238, 0], ["P", "4a", 0.1379, 0.102, 0.824], ["P", "4a", 0.2428, 0.4446, 0.7348], ["P", "4a", 0.3607, 0.0849, 0.6757], ["O", "4a", 0.0298, 0.1172, 0.8333], ["O", "4a", 0.1221, 0.0411, 0.1887], ["O", "4a", 0.1528, 0.4101, 0.0911], ["O", "4a", 0.1664, 0.3259, 0.7893], ["O", "4a", 0.2665, 0.0565, 0.0107], ["O", "4a", 0.2736, 0.2766, 0.6431], ["O", "4a", 0.3594, 0.4699, 0.399], ["O", "4a", 0.3957, 0.029, 0.3367], ["O", "4a", 0.4645, 0.1536, 0.6678]], "relaxed_in": "r²SCAN+U (U = 1 eV on V)", "starting_structure": "a calculated one from the Open Quantum Materials Database", "slab": {"atoms": 78, "thickness_A": 16.5, "surface_cell": {"a": 7.36, "b": 8.28, "gamma": 105.8}}}, "values": {"mean_surface_energy_J_per_m2": null, "ionisation_energy_eV": null, "electron_affinity_eV": null}, "ground_state": {"method": "r²SCAN+U", "program": "dft", "energy_above_hull_meV_per_atom": 7, "magnetic_order": "ferromagnetic", "kind_of_order_is_decided_in_this_method": false}, "notes_on_the_results": {"notes": ["The slab, or the cell that it's set against, may not have kept the crystal's state of spins and orbitals, since the slab has under a quarter of that cell's gap. So its figures are unreliable, and none is given as a value.", "The remaining notes are on the crystal's structure and ground state.", "The crystal lies 7 meV per atom above another structure of this formula, a measured one (COD 1530419) in space group Cc too but with its atoms arranged differently.", "The magnetic order is undecided, since the lowest states are too close to rank with confidence.", "The gap depends on the order: in r²SCAN+U and on the same k-points, another state, with opposed spins and no net moment, has a gap that is 0.08 eV wider."], "on_the_method": {"known_error": "None applies, since it gives no value."}}, "run_times": {"this_property": ["The learned potential PET-OMat, first guess at the structure, which DFT may not use (26 atoms): 19 s on 4 vCPUs (AMD EPYC).", "The learned potential PET-OMat, screening and relaxations of candidate slabs, 5 runs: from 1.9 min (at most 96 atoms, 1 face) to 13 min (at most 96 atoms, 11 faces) on 16 vCPUs (AMD EPYC), summing to 30 min.", "r²SCAN+U single point, 20 runs (spin-polarised): from 13 s (26 atoms, 45 k-points) to 20 min (130 atoms, 54 k-points, cell with vacuum) on 16 vCPUs, summing to 94 min.", "r²SCAN+U relaxation in a fixed cell, 10 runs (spin-polarised): from 32 s (26 atoms, 45 k-points, 6 steps) to 6.7 min (78 atoms, 25 k-points, cell with vacuum, 8 steps) on 16 vCPUs (AMD EPYC), summing to 24 min.", "r²SCAN+U single point with band energies, 2 runs (spin-polarised): 18 s (26 atoms, 30 k-points, bands at 1 k-point) and 6.4 min (78 atoms, 56 k-points, bands at 20 k-points, cell with vacuum) on 16 vCPUs.", "HSE06 single point with band energies (26 atoms, 30 k-points, bands at 6 k-points, spin-polarised): 92 s on 16 vCPUs (AMD EPYC).", "Together these used 42 vCPU-hours.", "These runs were for 5 cuts of its faces together."]}}